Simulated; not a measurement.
{"formula": "TiGa2Al", "space_group": "I-4m2", "property": "Bader charges", "method": {"name": "r²SCAN, with Bader's analysis of the density", "program": "our DFT code", "known_error": "In our tests on over 100 crystals, our DFT code's and VASP's mean charges of an element differed by 0.01 e in the median, and by about 0.3 e at most, in perchlorates, where our DFT code's match a calculation with all the electrons."}, "notes": ["Sites are numbered by element in the order of the structure's list, and are given only where an element's atoms differ by 0.05 e or more.", "A Bader charge is not an oxidation state: in a salt it's usually smaller, and in an alloy it also counts how the atoms share the space.", "Our own script averages the atoms' charges, and gives any maximum of the density on a bond between two like atoms of a non-metal or metalloid to those atoms.", "Electrons between the atoms, as in an electride, count as an atom's unless the density has a maximum there."], "values": {"mean_charges_e": {"Ti": 1.13, "Ga": -0.89, "Al": 0.66}, "charges_of_unlike_sites_e": {"Ga1": -0.71, "Ga2": -1.08}, "mean_basin_volumes_Å3": {"Ti": 11.3, "Ga": 19.1, "Al": 12.4}}, "structure": {"cell": {"a": 3.765, "c": 8.726}, "sites": [["Ti", "2a", 0, 0, 0], ["Ga", "2b", 0, 0, 0.5], ["Ga", "2c", 0, 0.5, 0.25], ["Al", "2d", 0, 0.5, 0.75]], "relaxed_in": "r²SCAN", "starting_structure": "a calculated one from the Open Quantum Materials Database"}, "ground_state": {"method": "r²SCAN", "program": "our DFT code", "energy_above_hull_meV_per_atom": 0, "magnetic_order": "none"}, "run_times": {"this_property": ["Our DFT code, r²SCAN single point with Bader charges (4 atoms, 3,888 k-points): 31 s on 4 vCPUs (AMD EPYC)."]}}